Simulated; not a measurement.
{"formula": "V5WMo2", "space_group": "Pbam", "property": "relaxed structure and formation energy", "method": {"name": "r²SCAN", "program": "dft", "known_error": "On alloys and other crystals with few anions or none in our tests, it missed measured formation enthalpies by 0.05 eV per atom and volumes by 1.5% on average. Its competing phases and elements may have used any of our builds. Put on one zero, their energies agreed within 0.13 meV per atom in nine of ten, but about one magnetic run in fifty ended in another state."}, "notes": ["A learned potential took the relaxation's first steps, and DFT finished it. No distortion of lower symmetry was looked for, except any that an order of spins or orbitals brings, so the crystal may be unstable against one.", "The values with spin–orbit coupling rest on a further run, with no atom moved. All the others leave it out.", "The hull is built from a list of measured and predicted phases of these elements, in the same method. Most of those were relaxed by a learned potential and then loosely by DFT, which in a few left the potential's cell as it was.", "In our tests the cohesive energies of 22 transition metals missed by 0.4 eV per atom on average, and a compound carries its elements' errors in proportion.", "The states at the Fermi level are averaged over about 0.1 eV.", "A label such as V1 counts that element's sites, in the structure's order.", "The formation energy is relative to bcc V, bcc W and bcc Mo.", "Our list of phases has no other structure of this formula, so none was compared."], "values": {"formation_energy_eV_per_atom": -0.018, "energy_above_hull_meV_per_atom": 81, "cohesive_energy_eV_per_atom": 5.34, "band_gap_eV": 0.0, "states_at_fermi_level_per_eV_per_atom": 0.78, "unenhanced_sommerfeld_coefficient_mJ_per_K2_per_mol_of_atoms": 1.85, "density_g_per_cm3": 9.2, "volume_Å3_per_atom": 14.22, "magnetic_order": "none", "formation_energy_with_spin_orbit_eV_per_atom": -0.013, "band_gap_with_spin_orbit_eV": 0.0, "states_at_fermi_level_with_spin_orbit_per_eV_per_atom": 0.79, "dimensions_of_bonding": 3, "is_polar": false, "nearest_neighbours_Å": {"V–Mo": 2.55, "V–V": 2.55, "V–W": 2.55}, "neighbours": {"V1": "2 W at 2.55 Å, 8 V (2 at 2.65, 4 at 3.02 and 2 at 3.09 Å) and 4 Mo at 2.70 Å", "V2": "8 V at 2.55 to 3.09 Å, 2 W at 2.63 and 3.11 Å and 4 Mo (2 at 2.69 and 2 at 2.99 Å)", "V3": "4 Mo at 2.55 to 2.61 Å, 2 W at 2.64 Å and 7 V at 2.76 to 3.05 Å", "W": "10 V (8 at 2.55 to 2.64 and 2 at 3.11 Å) and 4 Mo at 3.08 Å", "Mo": "10 V at 2.55 to 2.99 Å, 2 W at 3.08 Å and 1 Mo at 3.11 Å"}, "lowest_mixture_of_other_formulas": [{"formula": "V3Mo2", "space_group": "R-3m", "share_of_atoms": 0.595, "formation_energy_eV_per_atom": -0.121, "structure_is_by_analogy": true}, {"formula": "V4W5", "space_group": "C2/m", "share_of_atoms": 0.225, "formation_energy_eV_per_atom": -0.09, "structure_is_from": "OQMD"}, {"formula": "V14Mo", "space_group": "P-1", "share_of_atoms": 0.18, "formation_energy_eV_per_atom": -0.04, "structure_is_from": "our own calculations"}], "energy_above_that_mixture_meV_per_atom": 81}, "structure": {"cell": {"a": 5.105, "b": 10.096, "c": 4.413}, "sites": [["V", "2a", 0, 0, 0], ["V", "4g", 0.1484, 0.251, 0], ["V", "4h", 0.1666, 0.6152, 0.5], ["W", "2c", 0, 0.5, 0], ["Mo", "4h", 0.1663, 0.8709, 0.5]], "relaxed_in": "r²SCAN", "before_relaxation": {"source": "a calculated one from the Alexandria database", "space_group": "Pbam", "cell": {"a": 5.157, "b": 10.182, "c": 4.413}, "sites": [["V", "2a", 0, 0, 0], ["V", "4g", 0.1505, 0.2514, 0], ["V", "4h", 0.1658, 0.6154, 0.5], ["W", "2c", 0, 0.5, 0], ["Mo", "4h", 0.1654, 0.8714, 0.5]]}}, "notes_on_the_results": {"notes": ["No lower state came from starting with parallel or opposed spins."]}, "run_times": {"relaxation_and_ground_state": ["The learned potential PET-OMat, first guess at the structure, which DFT may not use (16 atoms): 9 s on 4 vCPUs (AMD EPYC).", "r²SCAN single point, 2 runs (16 atoms): 25 s (144 k-points, light settings) and 32 s (48 k-points, spin-polarised) on 4 vCPUs (Intel Xeon).", "r²SCAN single point, 16 runs: from 9 s (16 atoms, 144 k-points, spin-polarised, light settings) to 58 s (32 atoms, 72 k-points, spin-polarised, light settings) on 16 vCPUs (Intel Xeon), summing to 6.9 min.", "r²SCAN relaxation, 2 runs (16 atoms): 19 s (168 k-points, 7 steps) and 40 s (384 k-points, 5 steps) on 16 vCPUs (Intel Xeon).", "r²SCAN single point with band energies (16 atoms, 210 k-points, bands at 195 k-points): 25 s on 16 vCPUs (Intel Xeon).", "r²SCAN single point with density of states (16 atoms, 108 k-points, 864-point k-mesh for the density of states): 25 s on 16 vCPUs (Intel Xeon).", "r²SCAN+SOC single point with density of states (16 atoms, 108 k-points, 864-point k-mesh for the density of states): 45 s on 16 vCPUs (Intel Xeon).", "Together these used 2.6 vCPU-hours."]}}